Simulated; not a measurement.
{"formula": "Ir2CuZn8", "space_group": "Immm", "property": "Mössbauer parameters", "of": {"nucleus": "193Ir"}, "method": {"name": "r²SCAN", "program": "dft", "known_error": "These runs use's own PAW data, which differ from the ground state's."}, "notes": ["Spin–orbit coupling is left out, which can move the gradients at and beside Ir. In our tests it moved some heavy elements' by next to nothing, and Bi's in Bi₂Se₃ by over half.", "Where the asymmetry is near 1, the signs and Vzz's axis say little."], "values": {"sites": {"Ir": {"isomer_shift_mm_per_s": 0.04, "quadrupole_splitting_mm_per_s": 2.2, "Vzz_1e21_V_per_m2": 12.4, "asymmetry": 0.98}}}, "structure": {"cell": {"a": 4.149, "b": 7.061, "c": 10.606}, "sites": [["Ir", "4i", 0, 0, 0.2835], ["Cu", "2a", 0, 0, 0], ["Zn", "4h", 0, 0.178, 0.5], ["Zn", "4j", 0.5, 0, 0.1339], ["Zn", "8l", 0, 0.2991, 0.1484]], "relaxed_in": "r²SCAN", "starting_structure": "a calculated one from the Alexandria database"}, "ground_state": {"method": "r²SCAN", "program": "dft", "energy_above_hull_meV_per_atom": 82, "magnetic_order": "none"}, "notes_on_the_results": {"notes": ["The parameters are for atoms at rest. Velocities are for the γ ray of 73 keV. The splitting has the sign of eQVzz, for the ground level's tabulated quadrupole moment Q of +751 mb (Stone, IAEA, INDC(NDS)-0833, 2021).", "At Ir the asymmetry is so near 1 that the quadrupole splitting and Vzz have no sign.", "By Löwdin's projections in the DFT code, Ir's d orbitals hold 8.69 electrons, and dxy + dx²−y² − (dxz + dyz)/2 − dz² is −0.07, with z along the axis of Vzz. These counts move charge from anions to cations, so they compare only between sites with like neighbours, and to about 0.03 electron. A positive imbalance makes Vzz more positive, but uneven p orbitals, which aren't counted, often outweigh it.", "The isomer shift is against Ir metal, from the density at the nucleus by a straight line that is fitted to the measured shifts of 7 sites. So few sites make the known error itself unsure, and five of them are complex ions, which we calculated in salts of our own choice."]}, "run_times": {"this_property": ["r²SCAN single point with electric field gradients (11 atoms, 1,215 k-points): 86 s on 4 vCPUs (Intel Xeon).", "r²SCAN single point with electric field gradients on a coarser k-mesh as a check (11 atoms, 576 k-points): 57 s on 4 vCPUs (Intel Xeon).", "r²SCAN single point (11 atoms, 576 k-points): 64 s on 4 vCPUs (Intel Xeon).", "Together these used 14 vCPU-minutes."]}}